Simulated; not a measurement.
{"formula": "Tl3Re2OCl10", "space_group": "I4/mmm", "property": "electric field gradients and quadrupole couplings", "method": {"name": "r²SCAN+rVV10", "program": "dft", "known_error": "In our tests on 74 crystals, none a known magnet or with a U, 83 quadrupole couplings lay typically 10% from the measured ones, but small ones can be far off, and in four salts with nearly degenerate d orbitals Fe's Mössbauer splittings were mostly 1.6 to 3 times too large."}, "notes": ["The gradients are for atoms at rest. Vzz is the tensor's principal value of largest size. A coupling is the size of eQVzz/h, for the isotope's tabulated quadrupole moment Q (Stone, IAEA, INDC(NDS)-0833, 2021). A site's number counts its element's sites in the structure's order. The gradients are calculated with harder PAW data than usual, which can change the gradients at elements other than Re by about a tenth.", "Spin–orbit coupling is left out, which can move the gradients at and beside Tl and Re. In our tests it moved some heavy elements' by next to nothing, and Bi's in Bi₂Se₃ by over half.", "The remaining notes are on the crystal's structure and ground state.", "Without a U, the gap in r²SCAN+rVV10 of a compound with moments on an open d shell can be several times too narrow.", "The magnetic orders were compared without spin–orbit coupling, which is strong on Re, and can change which is lowest.", "r²SCAN+rVV10 can choose the wrong magnetic order, or give one to a crystal that really has none."], "caution": "The crystal's structure or ground state is in some doubt; see the notes after the results.", "structure": {"cell": {"a": 6.959, "c": 17.197}, "sites": [["Tl", "2a", 0, 0, 0], ["Tl", "4d", 0, 0.5, 0.25], ["Re", "4e", 0, 0, 0.3933], ["O", "2b", 0, 0, 0.5], ["Cl", "4e", 0, 0, 0.2549], ["Cl", "16m", 0.2387, 0.2387, 0.3867]], "relaxed_in": "r²SCAN+rVV10", "starting_structure": "a calculated one, made by putting other elements into a structure from the Materials Project or the Crystallography Open Database and relaxing it with the learned potential PET-OMat"}, "values": {"sites": {"Tl1": {"Vzz_1e21_V_per_m2": -1.84, "asymmetry": 0.01}, "Tl2": {"Vzz_1e21_V_per_m2": 1.74, "asymmetry": 0.0}, "Re": {"Vzz_1e21_V_per_m2": 25.4, "asymmetry": 0.3, "isotope": "187Re", "quadrupole_coupling_size_MHz": 1189, "highest_NQR_line_MHz": 351}, "O": {"Vzz_1e21_V_per_m2": -3.69, "asymmetry": 0.17, "isotope": "17O", "quadrupole_coupling_size_MHz": 2.28, "highest_NQR_line_MHz": 0.68}, "Cl1": {"Vzz_1e21_V_per_m2": 11.5, "asymmetry": 0.2, "isotope": "35Cl", "quadrupole_coupling_size_MHz": 22.8, "highest_NQR_line_MHz": 11.5}, "Cl2": {"Vzz_1e21_V_per_m2": 15.9, "asymmetry": 0.1, "isotope": "35Cl", "quadrupole_coupling_size_MHz": 31.3, "highest_NQR_line_MHz": 15.7}}}, "ground_state": {"method": "r²SCAN+rVV10", "program": "dft", "energy_above_hull_meV_per_atom": 39, "magnetic_order": "antiferromagnetic"}, "notes_on_the_results": {"notes": ["By Löwdin's projections, Re's d orbitals hold 5.18 electrons, and dxy + dx²−y² − (dxz + dyz)/2 − dz² is +0.21, with z along the axis of Vzz. These counts move charge from anions to cations, so they compare only between sites with like neighbours, and to about 0.03 electron. A positive imbalance makes Vzz more positive, but uneven p orbitals, which aren't counted, often outweigh it.", "The gradients are those of the magnetic state, whose order, uneven filling of the orbitals or slight distortion can give a site a gradient or an asymmetry that the structure's symmetry forbids. Where it makes a site's atoms differ, the largest is given. Vzz runs from −16.6 to +25.4 at Re, from +10.7 to +11.5 at Cl1 and from +14.3 to +15.9 at Cl2. An NQR line leaves out the hyperfine field of that order, which would split it.", "The remaining notes are on the crystal's structure and ground state.", "A distortion to a lower symmetry shifts atoms by up to 0.04 Å, which is averaged out in the structure that is given.", "The ground state's band edges weren't searched for again with spin–orbit coupling, so its gap with that may be too wide."]}, "run_times": {"this_property": ["r²SCAN+rVV10 single point with electric field gradients (32 atoms, 64 k-points, spin-polarised, 800 eV cutoff): 6.0 min on 16 vCPUs (AMD EPYC).", "r²SCAN+rVV10 single point (32 atoms, 64 k-points, spin-polarised): 88 s on 16 vCPUs (AMD EPYC).", "Together these used 2.0 vCPU-hours."]}}